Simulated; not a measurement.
{"series": "Ir adatoms on metals' fcc (110) faces", "what_changes": "the substrate's metal", "about": "These values are gathered from the members' own records, and the series may have further members that aren't given here. A pair of members is compared in the methods that have both. The methods disagree on it if two put it in opposite orders, each by more than any stated margin, and it's otherwise too close to tell if one is within that margin. Signs are counted likewise. A percentage is null where the mean size is within the margin. Agreement between methods doesn't show that they're right.", "quantities": [{"quantity": "barrier for hopping, in any other direction, in eV", "methods_and_checks": ["Plane-wave PAW in the DFT code. Sites and paths were searched on a learned potential that was corrected to each member's first method, and were converged in every semilocal one, while any hybrid's values are single points. A barrier for hopping is the highest saddle on the lowest route that was found from the adatom's lowest site to a copy of it, less that site's energy. On flat faces, mostly of metals, r²SCAN+rVV10's barriers have a median error of 26% against 87 measurements, which misses our mark of 20%."], "members": [{"member": "Al(110)", "note": "Its own record lists a doubt, and the adatom is only metastable on the surface. A rearranged structure has an adsorption energy of -9.23 eV in r²SCAN+rVV10.", "r²SCAN+rVV10": 2.184, "PBEsol": 2.114, "RPBE": 1.737}, {"member": "Cu(110)", "note": "Its own record lists a doubt, and the adatom is only metastable on the surface. A rearranged structure has an adsorption energy of -6.23 eV in r²SCAN+rVV10.", "r²SCAN+rVV10": 2.423, "PBEsol": 2.604, "RPBE": 2.204}, {"member": "Rh(110)", "note": "Its own record lists a doubt.", "PBEsol": 1.941, "r²SCAN+rVV10": 1.857, "RPBE": 1.547}, {"member": "Ag(110)", "note": "Its own record lists a doubt, and the adatom is only metastable on the surface. A rearranged structure has an adsorption energy of -5.12 eV in r²SCAN+rVV10.", "r²SCAN+rVV10": 1.889, "PBEsol": 2.345, "RPBE": 1.696}, {"member": "Ir(110)", "note": "Its own record lists a doubt.", "PBEsol": 1.707, "r²SCAN+rVV10": 1.599, "RPBE": 1.333}], "agreement": {"margin": 0.02, "all methods": {"on_each_member's_sign": {"agree": 5, "disagree": 0}, "on_each_pair's_order": {"agree": 9, "disagree": 1}}, "PBEsol against r²SCAN+rVV10": {"on_each_member's_sign": {"agree": 5, "disagree": 0}, "on_each_pair's_order": {"agree": 9, "disagree": 1}, "mean_difference": 0.152, "mean_absolute_difference_as_percent_of_the_mean_size": 9.0, "mean_absolute_difference_in_changes_between_members_as_percent_of_their_mean_size": 58.2}, "RPBE against r²SCAN+rVV10": {"on_each_member's_sign": {"agree": 5, "disagree": 0}, "on_each_pair's_order": {"agree": 10, "disagree": 0}, "mean_difference": -0.287, "mean_absolute_difference_as_percent_of_the_mean_size": 14.4, "mean_absolute_difference_in_changes_between_members_as_percent_of_their_mean_size": 30.3}}}, {"quantity": "barrier for exchange with a surface atom, in eV", "methods_and_checks": ["Plane-wave PAW in the DFT code. Sites and paths were searched on a learned potential that was corrected to each member's first method, and were converged in every semilocal one, while any hybrid's values are single points. In an exchange the adatom takes a surface atom's place, and that atom becomes the adatom. On flat faces, mostly of metals, r²SCAN+rVV10's barriers have a median error of 26% against 87 measurements, which misses our mark of 20%."], "members": [{"member": "Al(110)", "note": "Its own record lists a doubt, and the adatom is only metastable on the surface. A rearranged structure has an adsorption energy of -9.23 eV in r²SCAN+rVV10.", "r²SCAN+rVV10": 0.5, "PBEsol": 0.424, "RPBE": 0.435}, {"member": "Cu(110)", "note": "Its own record lists a doubt, and the adatom is only metastable on the surface. A rearranged structure has an adsorption energy of -6.23 eV in r²SCAN+rVV10.", "r²SCAN+rVV10": 0.266, "PBEsol": 0.277, "RPBE": 0.242}, {"member": "Rh(110)", "note": "Its own record lists a doubt.", "PBEsol": 0.788, "r²SCAN+rVV10": 0.728, "RPBE": 0.697}, {"member": "Ag(110)", "note": "Its own record lists a doubt, and the adatom is only metastable on the surface. A rearranged structure has an adsorption energy of -5.12 eV in r²SCAN+rVV10.", "r²SCAN+rVV10": 0.22, "PBEsol": 0.258, "RPBE": 0.172}, {"member": "Ir(110)", "note": "Its own record lists a doubt.", "PBEsol": 1.06, "r²SCAN+rVV10": 0.968, "RPBE": 0.922}], "agreement": {"margin": 0.02, "all methods": {"on_each_member's_sign": {"agree": 5, "disagree": 0}, "on_each_pair's_order": {"agree": 9, "disagree": 0, "too_close_to_tell": 1}}, "PBEsol against r²SCAN+rVV10": {"on_each_member's_sign": {"agree": 5, "disagree": 0}, "on_each_pair's_order": {"agree": 9, "disagree": 0, "too_close_to_tell": 1}, "mean_difference": 0.025, "mean_absolute_difference_as_percent_of_the_mean_size": 10.3, "mean_absolute_difference_in_changes_between_members_as_percent_of_their_mean_size": 19.7}, "RPBE against r²SCAN+rVV10": {"on_each_member's_sign": {"agree": 5, "disagree": 0}, "on_each_pair's_order": {"agree": 10, "disagree": 0}, "mean_difference": -0.0428, "mean_absolute_difference_as_percent_of_the_mean_size": 8.0, "mean_absolute_difference_in_changes_between_members_as_percent_of_their_mean_size": 5.1}}}, {"quantity": "adsorption energy, in eV", "methods_and_checks": ["Plane-wave PAW in the DFT code. Sites and paths were searched on a learned potential that was corrected to each member's first method, and were converged in every semilocal one, while any hybrid's values are single points. An adsorption energy is from the clean slab and the free atom, and is negative where the atom binds. Against 26 measured adsorption energies of metal atoms, nearly all on metals, r²SCAN+rVV10's median error is 26% (0.53 eV; always guessing the measured median gives 15%), and it binds too strongly in 21. That misses our mark of 10%."], "members": [{"member": "Al(110)", "note": "Its own record lists a doubt, and the adatom is only metastable on the surface. A rearranged structure has an adsorption energy of -9.23 eV in r²SCAN+rVV10.", "r²SCAN+rVV10": -8.477, "PBEsol": -9.272, "RPBE": -7.681}, {"member": "Cu(110)", "note": "Its own record lists a doubt, and the adatom is only metastable on the surface. A rearranged structure has an adsorption energy of -6.23 eV in r²SCAN+rVV10.", "r²SCAN+rVV10": -5.595, "PBEsol": -6.329, "RPBE": -4.793}, {"member": "Rh(110)", "note": "Its own record lists a doubt.", "PBEsol": -7.211, "r²SCAN+rVV10": -6.373, "RPBE": -5.522}, {"member": "Ag(110)", "note": "Its own record lists a doubt, and the adatom is only metastable on the surface. A rearranged structure has an adsorption energy of -5.12 eV in r²SCAN+rVV10.", "r²SCAN+rVV10": -4.433, "PBEsol": -5.209, "RPBE": -3.62}, {"member": "Ir(110)", "note": "Its own record lists a doubt.", "PBEsol": -7.646, "r²SCAN+rVV10": -6.842, "RPBE": -5.958}], "agreement": {"margin": 0.02, "all methods": {"on_each_member's_sign": {"agree": 5, "disagree": 0}, "on_each_pair's_order": {"agree": 10, "disagree": 0}}, "PBEsol against r²SCAN+rVV10": {"on_each_member's_sign": {"agree": 5, "disagree": 0}, "on_each_pair's_order": {"agree": 10, "disagree": 0}, "mean_difference": -0.789, "mean_absolute_difference_as_percent_of_the_mean_size": 12.4, "mean_absolute_difference_in_changes_between_members_as_percent_of_their_mean_size": 2.5}, "RPBE against r²SCAN+rVV10": {"on_each_member's_sign": {"agree": 5, "disagree": 0}, "on_each_pair's_order": {"agree": 10, "disagree": 0}, "mean_difference": 0.829, "mean_absolute_difference_as_percent_of_the_mean_size": 13.1, "mean_absolute_difference_in_changes_between_members_as_percent_of_their_mean_size": 2.4}}}, {"quantity": "barrier for hopping, in the easiest direction, in eV", "methods_and_checks": ["Plane-wave PAW in the DFT code. Sites and paths were searched on a learned potential that was corrected to each member's first method, and were converged in every semilocal one, while any hybrid's values are single points. A barrier for hopping is the highest saddle on the lowest route that was found from the adatom's lowest site to a copy of it, less that site's energy. On flat faces, mostly of metals, r²SCAN+rVV10's barriers have a median error of 26% against 87 measurements, which misses our mark of 20%."], "members": [{"member": "Cu(110)", "note": "Its own record lists a doubt, and the adatom is only metastable on the surface. A rearranged structure has an adsorption energy of -6.23 eV in r²SCAN+rVV10.", "r²SCAN+rVV10": 0.527, "PBEsol": 0.537, "RPBE": 0.483}, {"member": "Rh(110)", "note": "Its own record lists a doubt.", "PBEsol": 0.759, "r²SCAN+rVV10": 0.772, "RPBE": 0.655}, {"member": "Ir(110)", "note": "Its own record lists a doubt.", "PBEsol": 1.075, "r²SCAN+rVV10": 1.062, "RPBE": 0.939}], "agreement": {"margin": 0.02, "all methods": {"on_each_member's_sign": {"agree": 3, "disagree": 0}, "on_each_pair's_order": {"agree": 3, "disagree": 0}}, "PBEsol against r²SCAN+rVV10": {"on_each_member's_sign": {"agree": 3, "disagree": 0}, "on_each_pair's_order": {"agree": 3, "disagree": 0}, "mean_difference": 0.00333, "mean_absolute_difference_as_percent_of_the_mean_size": 1.5, "mean_absolute_difference_in_changes_between_members_as_percent_of_their_mean_size": 4.9}, "RPBE against r²SCAN+rVV10": {"on_each_member's_sign": {"agree": 3, "disagree": 0}, "on_each_pair's_order": {"agree": 3, "disagree": 0}, "mean_difference": -0.0947, "mean_absolute_difference_as_percent_of_the_mean_size": 12.0, "mean_absolute_difference_in_changes_between_members_as_percent_of_their_mean_size": 14.8}}}]}